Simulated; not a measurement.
{"material": "amorphous Ga₀.₉Ge₀.₁O₁.₅₅ on Si", "family": "amorphous insulators on silicon, germanium and other cubic channels", "design": {"channel": "Si", "host": "Ga", "guest": "Ge", "share": 0.1, "nitrogen": 0}, "what": "one periodic stack of amorphous Ga₀.₉Ge₀.₁O₁.₅₅ and Si(001), with two interfaces", "formula": "Ga48Ge5O98Si88", "method": "A stack is periodic, with two abrupt interfaces on Si(001), and has no native oxide, interlayer, hydrogen or fixed charge. The insulator has just enough extra anions to take the electrons of the faces' cut bonds. The insulator was melted and quenched between the faces by the learned potential PET-MAD, with every mass set to 25 u, under restraints that keep the channel whole, its back bonds free of anions, the anions apart and the film unpolarised. Then r²SCAN relaxed it for up to about eight steps at one k-point, with the channel's inner planes held, and lined up the two sides by the potentials at their atoms. The insulator's edges are medians over 6 cells of the glass alone, which PET-MAD quenched and r²SCAN relaxed. They are from PBE0 with 1/ε∞ of exact exchange, in one snapshot of PET-MAD's zero-point and 300 K vibrations. The channel's edges are HSE06's at r²SCAN's lattice, with the valence edge raised as spin–orbit coupling raises r²SCAN's. The code is our DFT code, but for the channel's lattice and spin–orbit shift and the glass's ε∞, which are VASP's.", "check_against_measurements": {"summary": "This method failed its check, against internal photoemission from one group on 12 channels and photoemission from seven groups on silicon. Between channels, a change in the insulator's conduction edge over the channel's valence edge was 0.68 eV off (root mean square), where 0.5 was allowed and predicting no change gives 0.70. A change of insulator was 0.69 eV off for electrons, against 0.64, and 0.87 for holes, against 0.92. Without silica, both were about twice as far off as predicting no change. Against internal photoemission, the conduction edges of insulators other than silica lay 0.5 eV too low on silicon, on average, and 0.5 eV too high on germanium. Barriers for holes were 0.7 eV too high on average, and Al₂O₃'s and HfO₂'s on silicon 0.9 to 2.3 eV too high. Nine of the alloy channels weren't compared, SiGe among them. The channel's gap, which the barrier for electrons subtracts, is unchecked, as are the density, the permittivity and the bonds.", "properties": {}}, "caveats": ["The potential feels no long-range field, and it sets where the ions near the interface end up, and so the interface's dipole. Melting eight pairs again in r²SCAN moved their mean barriers by up to 0.7 eV, and the standard errors leave that out.", "A stack has a gap if r²SCAN gives it over 0.3 eV at its one k-point. The others are averaged in, and the mean is unsound if they are the majority.", "By our own rule, a cell is partly crystallised if its cations' strongest Bragg peak is over half a perfect crystal's. Glassy ones have 0.15 to 0.4 of it, and some lie between.", "The hybrid's gaps of these glasses can miss those of real films by about 2 eV either way. Silica's is 9.9 eV against a measured 8.9 (Afanas'ev and Stesmans, 2000)."], "this_stack": {"electron_barrier_ev": null, "hole_barrier_ev": null, "r2scan_gap_at_one_k_point_ev": 0.098}, "mean_of_all_stacks": {"electron_barrier_ev": null, "hole_barrier_ev": null, "percent_with_a_gap": 0.0}, "partly_crystallised": false, "strongest_bragg_peak_of_the_cations": 0.291, "mean_atom_of_the_channel_faces": {"bonds_to_insulator_anions": 2.188, "bonds_to_insulator_cations": 0.0, "bonds_along_the_face": 0.0, "share_with_under_four_bonds": 0.0}, "largest_force_left_ev_angstrom": 0.091, "quench_ps": 14.4, "structure_from_learned_potential": {"lattice_angstrom": [[10.88, 0.0, 0.0], [0.0, 10.88, 0.0], [0.0, 0.0, 32.592]], "sites_fractional": [["Si", 0.0551, 0.0341, 0.4172], ["Si", 0.2157, 0.2779, 0.4273], ["Si", 0.9657, 0.4884, 0.4176], ["Si", 0.2771, 0.7646, 0.4197], ["Si", 0.4749, 0.9858, 0.4179], ["Si", 0.7833, 0.2602, 0.4165], ["Si", 0.463, 0.4365, 0.4185], ["Si", 0.7386, 0.7505, 0.415], ["Si", 0.1135, 0.3879, 0.3761], ["Si", 0.3891, 0.1041, 0.3669], ["Si", 0.1292, 0.8673, 0.3778], ["Si", 0.3789, 0.6112, 0.3798], ["Si", 0.6282, 0.3634, 0.3775], ["Si", 0.8956, 0.1258, 0.3754], ["Si", 0.6246, 0.888, 0.375], ["Si", 0.8601, 0.6227, 0.3738], ["Si", 0.0049, 0.2549, 0.3327], ["Si", 0.2437, 0.9917, 0.3323], ["Si", 0.9974, 0.7473, 0.3355], ["Si", 0.249, 0.5031, 0.3349], ["Si", 0.5037, 0.2497, 0.3327], ["Si", 0.7567, 0.0067, 0.3347], ["Si", 0.5001, 0.7478, 0.3361], ["Si", 0.742, 0.4942, 0.3333], ["Si", 0.125, 0.125, 0.2921], ["Si", 0.375, 0.375, 0.2921], ["Si", 0.125, 0.625, 0.2921], ["Si", 0.375, 0.875, 0.2921], ["Si", 0.625, 0.125, 0.2921], ["Si", 0.875, 0.375, 0.2921], ["Si", 0.625, 0.625, 0.2921], ["Si", 0.875, 0.875, 0.2921], ["Si", 0.0, 0.0, 0.2504], ["Si", 0.25, 0.25, 0.2504], ["Si", 0.0, 0.5, 0.2504], ["Si", 0.25, 0.75, 0.2504], ["Si", 0.5, 0.0, 0.2504], ["Si", 0.75, 0.25, 0.2504], ["Si", 0.5, 0.5, 0.2504], ["Si", 0.75, 0.75, 0.2504], ["Si", 0.125, 0.375, 0.2086], ["Si", 0.375, 0.125, 0.2086], ["Si", 0.125, 0.875, 0.2086], ["Si", 0.375, 0.625, 0.2086], ["Si", 0.625, 0.375, 0.2086], ["Si", 0.875, 0.125, 0.2086], ["Si", 0.625, 0.875, 0.2086], ["Si", 0.875, 0.625, 0.2086], ["Si", 0.0, 0.25, 0.1669], ["Si", 0.25, 0.0, 0.1669], ["Si", 0.0, 0.75, 0.1669], ["Si", 0.25, 0.5, 0.1669], ["Si", 0.5, 0.25, 0.1669], ["Si", 0.75, 0.0, 0.1669], ["Si", 0.5, 0.75, 0.1669], ["Si", 0.75, 0.5, 0.1669], ["Si", 0.125, 0.125, 0.1252], ["Si", 0.375, 0.375, 0.1252], ["Si", 0.125, 0.625, 0.1252], ["Si", 0.375, 0.875, 0.1252], ["Si", 0.625, 0.125, 0.1252], ["Si", 0.875, 0.375, 0.1252], ["Si", 0.625, 0.625, 0.1252], ["Si", 0.875, 0.875, 0.1252], ["Si", 0.0003, 0.0071, 0.0814], ["Si", 0.2481, 0.2508, 0.0832], ["Si", 0.0048, 0.4979, 0.0823], ["Si", 0.2484, 0.7539, 0.0812], ["Si", 0.5019, 0.9951, 0.0798], ["Si", 0.7492, 0.2482, 0.0833], ["Si", 0.4951, 0.504, 0.085], ["Si", 0.7508, 0.747, 0.0808], ["Si", 0.1232, 0.3694, 0.038], ["Si", 0.3694, 0.1258, 0.0412], ["Si", 0.1301, 0.8887, 0.0391], ["Si", 0.3761, 0.6252, 0.0402], ["Si", 0.6175, 0.3749, 0.0457], ["Si", 0.8616, 0.1227, 0.0373], ["Si", 0.625, 0.8634, 0.0347], ["Si", 0.8964, 0.6318, 0.0392], ["Si", 0.0377, 0.2546, 0.9817], ["Si", 0.2282, 0.0338, 0.9958], ["Si", 0.9948, 0.7799, 0.9978], ["Si", 0.2737, 0.4755, 0.0016], ["Si", 0.4811, 0.2679, 0.0035], ["Si", 0.775, 0.9684, 0.9954], ["Si", 0.5219, 0.7088, 0.9943], ["Si", 0.7085, 0.4849, 0.9939], ["Ge", 0.5254, 0.3055, 0.6084], ["O", 0.232, 0.5033, 0.9519], ["O", 0.5664, 0.9978, 0.6875], ["Ga", 0.468, 0.8693, 0.7923], ["Ga", 0.7872, 0.3243, 0.8499], ["O", 0.3619, 0.3186, 0.4197], ["Ga", 0.2078, 0.6121, 0.5988], ["Ga", 0.1452, 0.4166, 0.6755], ["O", 0.5895, 0.4683, 0.5768], ["Ga", 0.9292, 0.9795, 0.6423], ["O", 0.1506, 0.2071, 0.5623], ["Ga", 0.9135, 0.8792, 0.4873], ["O", 0.5522, 0.2332, 0.7272], ["O", 0.3718, 0.5896, 0.6048], ["Ga", 0.9803, 0.1635, 0.7117], ["Ga", 0.439, 0.521, 0.5576], ["O", 0.8417, 0.8093, 0.4435], ["O", 0.6817, 0.7668, 0.7335], ["Ga", 0.656, 0.1464, 0.6891], ["O", 0.1941, 0.1546, 0.826], ["O", 0.1766, 0.1317, 0.4182], ["O", 0.7953, 0.9092, 0.6678], ["O", 0.4635, 0.4711, 0.9087], ["Ga", 0.7164, 0.2047, 0.9483], ["O", 0.0244, 0.5563, 0.8867], ["Ge", 0.4875, 0.0536, 0.5143], ["O", 0.3046, 0.4468, 0.6881], ["O", 0.5503, 0.2191, 0.9618], ["Ga", 0.6578, 0.8434, 0.546], ["Ga", 0.1404, 0.625, 0.9242], ["Ga", 0.5595, 0.3505, 0.7751], ["O", 0.4034, 0.0203, 0.7698], ["O", 0.0112, 0.4681, 0.5368], ["O", 0.7216, 0.3921, 0.9536], ["Ga", 0.8275, 0.2572, 0.6338], ["Ga", 0.1151, 0.5366, 0.7676], ["O", 0.0288, 0.3199, 0.9373], ["O", 0.505, 0.4707, 0.4644], ["Ge", 0.2915, 0.7674, 0.7217], ["O", 0.1943, 0.6395, 0.5419], ["O", 0.2352, 0.0249, 0.6171], ["O", 0.0615, 0.7243, 0.9576], ["Ga", 0.8011, 0.4935, 0.7783], ["Ge", 0.2202, 0.0452, 0.562], ["Ga", 0.0755, 0.8356, 0.5662], ["Ga", 0.8942, 0.521, 0.6901], ["O", 0.3177, 0.2099, 0.9217], ["O", 0.8248, 0.1755, 0.688], ["O", 0.3039, 0.6927, 0.674], ["O", 0.4254, 0.7541, 0.7509], ["O", 0.6238, 0.6804, 0.4359], ["O", 0.2957, 0.9178, 0.6948], ["O", 0.6763, 0.608, 0.791], ["Ga", 0.0598, 0.6065, 0.5072], ["O", 0.8828, 0.6819, 0.6716], ["O", 0.8844, 0.3197, 0.5785], ["O", 0.1176, 0.1284, 0.9809], ["O", 0.2488, 0.5782, 0.8051], ["Ga", 0.4332, 0.6502, 0.9066], ["Ga", 0.74, 0.7871, 0.7897], ["O", 0.3807, 0.3737, 0.9852], ["Ga", 0.8827, 0.365, 0.5188], ["Ga", 0.2963, 0.8537, 0.638], ["Ga", 0.424, 0.5675, 0.6588], ["O", 0.8947, 0.8216, 0.7608], ["O", 0.5609, 0.6701, 0.6728], ["O", 0.2682, 0.6776, 0.8906], ["Ga", 0.0576, 0.8353, 0.7756], ["O", 0.0289, 0.5601, 0.4551], ["Ga", 0.8274, 0.8017, 0.7088], ["O", 0.6226, 0.8871, 0.8086], ["O", 0.5131, 0.6833, 0.8596], ["O", 0.32, 0.8685, 0.8235], ["O", 0.0106, 0.9957, 0.4626], ["O", 0.8779, 0.3709, 0.4339], ["Ga", 0.195, 0.1144, 0.6651], ["Ga", 0.4342, 0.3372, 0.6994], ["O", 0.9552, 0.5494, 0.795], ["O", 0.1326, 0.9752, 0.7649], ["O", 0.8814, 0.8687, 0.982], ["O", 0.8947, 0.2163, 0.9951], ["O", 0.8499, 0.5952, 0.5892], ["O", 0.9957, 0.7647, 0.5201], ["Ga", 0.9577, 0.6484, 0.844], ["O", 0.8438, 0.538, 0.0024], ["Ga", 0.7228, 0.5482, 0.5547], ["Ga", 0.4181, 0.0379, 0.7141], ["O", 0.5083, 0.8991, 0.5267], ["O", 0.7796, 0.9471, 0.5173], ["Ga", 0.5786, 0.8401, 0.6513], ["O", 0.7261, 0.175, 0.4517], ["Ga", 0.7495, 0.1139, 0.5029], ["O", 0.2366, 0.7315, 0.4663], ["O", 0.1812, 0.3028, 0.4745], ["O", 0.3424, 0.1719, 0.6885], ["Ga", 0.057, 0.3823, 0.887], ["Ga", 0.831, 0.7395, 0.6199], ["Ga", 0.6053, 0.6138, 0.7276], ["O", 0.1132, 0.492, 0.6227], ["O", 0.9429, 0.8546, 0.6034], ["O", 0.6593, 0.2274, 0.6365], ["O", 0.4482, 0.8706, 0.6192], ["O", 0.2231, 0.3987, 0.8734], ["O", 0.5092, 0.4112, 0.6538], ["O", 0.3369, 0.401, 0.5463], ["O", 0.7555, 0.4614, 0.5079], ["O", 0.0959, 0.2534, 0.6757], ["O", 0.608, 0.143, 0.5319], ["Ga", 0.3251, 0.3723, 0.9208], ["Ga", 0.3102, 0.7504, 0.517], ["O", 0.3403, 0.1175, 0.5298], ["O", 0.5117, 0.4711, 0.7367], ["Ga", 0.5798, 0.6113, 0.4836], ["O", 0.4463, 0.3501, 0.8152], ["O", 0.4573, 0.7435, 0.9511], ["O", 0.8942, 0.4101, 0.6487], ["O", 0.1663, 0.7719, 0.6119], ["O", 0.7197, 0.4812, 0.8695], ["O", 0.9047, 0.1163, 0.6111], ["Ga", 0.2446, 0.7211, 0.8363], ["O", 0.3023, 0.9839, 0.9562], ["O", 0.3813, 0.8724, 0.4256], ["O", 0.6195, 0.598, 0.9795], ["O", 0.1651, 0.3745, 0.783], ["O", 0.0479, 0.4969, 0.7143], ["Ga", 0.981, 0.1595, 0.5627], ["O", 0.8985, 0.1948, 0.5133], ["O", 0.6935, 0.2508, 0.8907], ["O", 0.2481, 0.886, 0.5445], ["O", 0.1498, 0.7171, 0.7444], ["O", 0.9583, 0.3112, 0.8463], ["O", 0.4909, 0.0616, 0.4602], ["O", 0.808, 0.726, 0.8431], ["O", 0.7425, 0.0432, 0.9533], ["O", 0.0468, 0.0263, 0.6815], ["O", 0.9598, 0.2083, 0.7631], ["Ga", 0.663, 0.6293, 0.8488], ["Ga", 0.0708, 0.2396, 0.8021], ["Ga", 0.6175, 0.4042, 0.908], ["Ge", 0.3995, 0.0681, 0.9194], ["Ga", 0.2932, 0.4116, 0.8204], ["O", 0.6817, 0.8057, 0.6023], ["O", 0.7256, 0.3475, 0.796], ["O", 0.076, 0.7629, 0.8279], ["O", 0.7634, 0.5098, 0.7239], ["Ga", 0.251, 0.2863, 0.524], ["O", 0.6837, 0.6878, 0.5235], ["Ga", 0.2525, 0.0207, 0.8006], ["O", 0.06, 0.0048, 0.5523], ["O", 0.4457, 0.6493, 0.5196], ["Ga", 0.963, 0.4639, 0.5961]]}, "structure_after_r2scan": {"lattice_angstrom": [[10.88, 0.0, 0.0], [0.0, 10.88, 0.0], [0.0, 0.0, 32.592]], "sites_fractional": [["Si", 0.0518, 0.0376, 0.4189], ["Si", 0.2142, 0.2813, 0.4288], ["Si", 0.9666, 0.4908, 0.418], ["Si", 0.2742, 0.7676, 0.4211], ["Si", 0.4689, 0.9876, 0.4186], ["Si", 0.7823, 0.2665, 0.418], ["Si", 0.461, 0.4395, 0.4203], ["Si", 0.7355, 0.7505, 0.4158], ["Si", 0.1129, 0.387, 0.3762], ["Si", 0.3859, 0.1084, 0.3678], ["Si", 0.1281, 0.8712, 0.3791], ["Si", 0.3763, 0.6131, 0.3818], ["Si", 0.6269, 0.3681, 0.3789], ["Si", 0.8937, 0.1297, 0.3773], ["Si", 0.6218, 0.8894, 0.3761], ["Si", 0.8594, 0.6245, 0.3744], ["Si", 0.0039, 0.2537, 0.333], ["Si", 0.2435, 0.9926, 0.3328], ["Si", 0.9982, 0.7485, 0.3358], ["Si", 0.2495, 0.5038, 0.3354], ["Si", 0.5052, 0.2508, 0.3336], ["Si", 0.7561, 0.0075, 0.3355], ["Si", 0.4987, 0.7475, 0.3367], ["Si", 0.7425, 0.495, 0.3335], ["Si", 0.125, 0.125, 0.2921], ["Si", 0.375, 0.375, 0.2921], ["Si", 0.125, 0.625, 0.2921], ["Si", 0.375, 0.875, 0.2921], ["Si", 0.625, 0.125, 0.2921], ["Si", 0.875, 0.375, 0.2921], ["Si", 0.625, 0.625, 0.2921], ["Si", 0.875, 0.875, 0.2921], ["Si", 0.0, 0.0, 0.2504], ["Si", 0.25, 0.25, 0.2504], ["Si", 0.0, 0.5, 0.2504], ["Si", 0.25, 0.75, 0.2504], ["Si", 0.5, 0.0, 0.2504], ["Si", 0.75, 0.25, 0.2504], ["Si", 0.5, 0.5, 0.2504], ["Si", 0.75, 0.75, 0.2504], ["Si", 0.125, 0.375, 0.2086], ["Si", 0.375, 0.125, 0.2086], ["Si", 0.125, 0.875, 0.2086], ["Si", 0.375, 0.625, 0.2086], ["Si", 0.625, 0.375, 0.2086], ["Si", 0.875, 0.125, 0.2086], ["Si", 0.625, 0.875, 0.2086], ["Si", 0.875, 0.625, 0.2086], ["Si", 0.0, 0.25, 0.1669], ["Si", 0.25, 0.0, 0.1669], ["Si", 0.0, 0.75, 0.1669], ["Si", 0.25, 0.5, 0.1669], ["Si", 0.5, 0.25, 0.1669], ["Si", 0.75, 0.0, 0.1669], ["Si", 0.5, 0.75, 0.1669], ["Si", 0.75, 0.5, 0.1669], ["Si", 0.125, 0.125, 0.1252], ["Si", 0.375, 0.375, 0.1252], ["Si", 0.125, 0.625, 0.1252], ["Si", 0.375, 0.875, 0.1252], ["Si", 0.625, 0.125, 0.1252], ["Si", 0.875, 0.375, 0.1252], ["Si", 0.625, 0.625, 0.1252], ["Si", 0.875, 0.875, 0.1252], ["Si", 0.0007, 0.0066, 0.0822], ["Si", 0.2486, 0.2505, 0.0839], ["Si", 0.0042, 0.4986, 0.083], ["Si", 0.2482, 0.7543, 0.0823], ["Si", 0.5019, 0.9949, 0.0805], ["Si", 0.7499, 0.2474, 0.0846], ["Si", 0.4957, 0.5031, 0.0854], ["Si", 0.7502, 0.7464, 0.0807], ["Si", 0.1267, 0.3731, 0.0398], ["Si", 0.3682, 0.1234, 0.0424], ["Si", 0.1299, 0.8867, 0.0404], ["Si", 0.3766, 0.6284, 0.0419], ["Si", 0.6169, 0.3704, 0.0472], ["Si", 0.8641, 0.1245, 0.0399], ["Si", 0.6252, 0.867, 0.035], ["Si", 0.8929, 0.629, 0.0401], ["Si", 0.0402, 0.2576, 0.9851], ["Si", 0.2258, 0.0332, 0.9978], ["Si", 0.9924, 0.7786, 0.0001], ["Si", 0.2768, 0.4788, 0.0035], ["Si", 0.4782, 0.2652, 0.0053], ["Si", 0.778, 0.9742, 0.9972], ["Si", 0.5221, 0.7101, 0.9967], ["Si", 0.7057, 0.4812, 0.9956], ["Ge", 0.5271, 0.3136, 0.6066], ["O", 0.234, 0.5081, 0.9542], ["O", 0.5606, 0.0047, 0.6862], ["Ga", 0.4652, 0.8743, 0.7915], ["Ga", 0.786, 0.3288, 0.849], ["O", 0.3608, 0.3209, 0.4218], ["Ga", 0.2052, 0.6244, 0.5982], ["Ga", 0.1414, 0.4328, 0.6748], ["O", 0.584, 0.4759, 0.5772], ["Ga", 0.9306, 0.9931, 0.6432], ["O", 0.1456, 0.2184, 0.5621], ["Ga", 0.9065, 0.8844, 0.488], ["O", 0.5485, 0.2366, 0.7264], ["O", 0.3691, 0.6019, 0.6047], ["Ga", 0.9773, 0.1786, 0.7115], ["Ga", 0.4326, 0.5301, 0.5573], ["O", 0.8369, 0.8059, 0.4459], ["O", 0.6774, 0.7748, 0.7342], ["Ga", 0.658, 0.1501, 0.6878], ["O", 0.1959, 0.1607, 0.8271], ["O", 0.1726, 0.1345, 0.423], ["O", 0.7998, 0.9444, 0.6741], ["O", 0.4612, 0.475, 0.9117], ["Ga", 0.697, 0.2017, 0.9446], ["O", 0.023, 0.5583, 0.889], ["Ge", 0.4824, 0.0612, 0.5143], ["O", 0.3017, 0.4567, 0.6888], ["O", 0.5395, 0.2075, 0.9639], ["Ga", 0.6509, 0.8524, 0.5468], ["Ga", 0.1394, 0.6276, 0.9253], ["Ga", 0.5562, 0.3536, 0.7744], ["O", 0.4016, 0.0257, 0.7693], ["O", 0.0009, 0.4808, 0.5338], ["O", 0.7098, 0.3888, 0.9551], ["Ga", 0.8263, 0.2732, 0.6337], ["Ga", 0.1124, 0.5431, 0.7681], ["O", 0.0313, 0.3226, 0.9406], ["O", 0.5006, 0.4694, 0.467], ["Ge", 0.2869, 0.7743, 0.7216], ["O", 0.1937, 0.6484, 0.5419], ["O", 0.2317, 0.0376, 0.6166], ["O", 0.0612, 0.7235, 0.9603], ["Ga", 0.7999, 0.4994, 0.778], ["Ge", 0.2125, 0.0564, 0.5612], ["Ga", 0.0677, 0.8484, 0.5662], ["Ga", 0.8911, 0.5374, 0.6895], ["O", 0.3007, 0.2197, 0.9312], ["O", 0.8222, 0.2013, 0.6894], ["O", 0.2952, 0.6997, 0.674], ["O", 0.4198, 0.7585, 0.7513], ["O", 0.6234, 0.6773, 0.4372], ["O", 0.2924, 0.9248, 0.6954], ["O", 0.6776, 0.6149, 0.7925], ["Ga", 0.0634, 0.6192, 0.5056], ["O", 0.8717, 0.6992, 0.6719], ["O", 0.8781, 0.3315, 0.5785], ["O", 0.1126, 0.1264, 0.9856], ["O", 0.2453, 0.5838, 0.8076], ["Ga", 0.4313, 0.6546, 0.9083], ["Ga", 0.7382, 0.7911, 0.7904], ["O", 0.3851, 0.3787, 0.9893], ["Ga", 0.8795, 0.3804, 0.5088], ["Ga", 0.2861, 0.8662, 0.6381], ["Ga", 0.4163, 0.5737, 0.6587], ["O", 0.8907, 0.8265, 0.7624], ["O", 0.5523, 0.6764, 0.673], ["O", 0.267, 0.6843, 0.8925], ["Ga", 0.0531, 0.8394, 0.7774], ["O", 0.0301, 0.5665, 0.4545], ["Ga", 0.8212, 0.8204, 0.7096], ["O", 0.6175, 0.8862, 0.8103], ["O", 0.5173, 0.6862, 0.8631], ["O", 0.3203, 0.8743, 0.8246], ["O", 0.0043, 0.0005, 0.4642], ["O", 0.8791, 0.3759, 0.4401], ["Ga", 0.1904, 0.1316, 0.6635], ["Ga", 0.4317, 0.3436, 0.6985], ["O", 0.9542, 0.554, 0.7965], ["O", 0.1277, 0.9801, 0.7679], ["O", 0.882, 0.8713, 0.9847], ["O", 0.9011, 0.2237, 0.0016], ["O", 0.8468, 0.6055, 0.5891], ["O", 0.99, 0.772, 0.5213], ["Ga", 0.957, 0.6518, 0.8454], ["O", 0.8425, 0.5325, 0.0038], ["Ga", 0.7199, 0.5543, 0.5557], ["Ga", 0.4147, 0.0479, 0.7135], ["O", 0.4993, 0.9072, 0.5287], ["O", 0.7741, 0.9542, 0.5183], ["Ga", 0.5663, 0.846, 0.6506], ["O", 0.7199, 0.185, 0.4532], ["Ga", 0.7453, 0.1212, 0.5036], ["O", 0.2275, 0.7357, 0.4677], ["O", 0.1795, 0.3165, 0.4755], ["O", 0.3366, 0.1821, 0.6889], ["Ga", 0.0542, 0.3837, 0.889], ["Ga", 0.827, 0.7485, 0.619], ["Ga", 0.6043, 0.6202, 0.7262], ["O", 0.1087, 0.5052, 0.6217], ["O", 0.9369, 0.8673, 0.6048], ["O", 0.6588, 0.2362, 0.6359], ["O", 0.4374, 0.8749, 0.6184], ["O", 0.2211, 0.4009, 0.8745], ["O", 0.5022, 0.4163, 0.6522], ["O", 0.3268, 0.4078, 0.5529], ["O", 0.7426, 0.473, 0.5074], ["O", 0.0934, 0.2701, 0.6756], ["O", 0.6038, 0.1472, 0.5331], ["Ga", 0.3209, 0.3787, 0.9212], ["Ga", 0.3096, 0.7623, 0.5169], ["O", 0.3367, 0.1278, 0.53], ["O", 0.5115, 0.4765, 0.7365], ["Ga", 0.5835, 0.6074, 0.4849], ["O", 0.445, 0.3579, 0.8158], ["O", 0.4556, 0.7441, 0.954], ["O", 0.8909, 0.4275, 0.648], ["O", 0.158, 0.7826, 0.6119], ["O", 0.7258, 0.4881, 0.8713], ["O", 0.908, 0.1318, 0.6129], ["Ga", 0.2433, 0.7282, 0.8375], ["O", 0.2926, 0.9855, 0.9562], ["O", 0.38, 0.8728, 0.4306], ["O", 0.6195, 0.5989, 0.9837], ["O", 0.1623, 0.3811, 0.7841], ["O", 0.0438, 0.5092, 0.7145], ["Ga", 0.9741, 0.1776, 0.5628], ["O", 0.8912, 0.2084, 0.5132], ["O", 0.6841, 0.2574, 0.8898], ["O", 0.2399, 0.8965, 0.5441], ["O", 0.1482, 0.7234, 0.7465], ["O", 0.9582, 0.3092, 0.8487], ["O", 0.4895, 0.0658, 0.4605], ["O", 0.8093, 0.7335, 0.8452], ["O", 0.7489, 0.0498, 0.955], ["O", 0.0493, 0.0424, 0.682], ["O", 0.9604, 0.2126, 0.7641], ["Ga", 0.6666, 0.6361, 0.8499], ["Ga", 0.0705, 0.2444, 0.8031], ["Ga", 0.617, 0.4136, 0.9069], ["Ge", 0.3666, 0.0768, 0.916], ["Ga", 0.2914, 0.4178, 0.8206], ["O", 0.6784, 0.8211, 0.6042], ["O", 0.7217, 0.3541, 0.7962], ["O", 0.0744, 0.7688, 0.8305], ["O", 0.7616, 0.5217, 0.7239], ["Ga", 0.2494, 0.2978, 0.5247], ["O", 0.6761, 0.6955, 0.5265], ["Ga", 0.2525, 0.0263, 0.801], ["O", 0.0515, 0.0175, 0.5533], ["O", 0.4414, 0.6545, 0.5186], ["Ga", 0.9603, 0.4731, 0.5939]]}, "definitions": "The barrier for holes is the channel's valence edge less the insulator's, and that for electrons is the insulator's conduction edge less the channel's. By our own rule, the glass's valence edge passes over one filled level for every 20 anions, which in oxides usually puts it 0.2 to 0.7 eV under the highest, and with nitrogen can put it further. Its conduction edge passes over up to as many empty levels that are spread over fewer than ten atoms.", "notes_on_the_results": {"why_null": "Most of this design's stacks have no gap, so charge can cross their interfaces and pin the line-up. The mean barriers are left null, as are those of each stack with no gap."}, "run_times": ["r²SCAN and HSE06 on the channel's crystal in our DFT code (8 atoms): 26 s on 16 vCPUs (Intel Xeon).", "melt, quench and vibrations of the glass with PET-MAD, 6 runs (125 atoms): 2,273 to 2,785 s each on 4 vCPUs (AMD EPYC).", "r²SCAN relaxation of the glass in our DFT code, 6 runs (125 atoms): 166 to 715 s each on 16 vCPUs (AMD EPYC, Intel Xeon).", "levels of the glass in our DFT code, once with HSE06 and twice with dielectric-dependent PBE0, 6 runs (125 atoms): 466 to 1,133 s each on 16 vCPUs (AMD EPYC, Intel Xeon).", "melt and quench of the insulator on the channel with PET-MAD, 10 runs (239 atoms): 616 to 1,531 s each on 16 vCPUs (AMD EPYC, Intel Xeon).", "r²SCAN relaxation of the stack in our DFT code, 10 runs (239 atoms): 139 to 289 s each on 16 vCPUs (AMD EPYC, Intel Xeon)."]}